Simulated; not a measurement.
{"formula": "MnO2", "space_group": "P4_2/mnm", "property": "relaxed structure and formation energy", "method": {"name": "r²SCAN+U (U = 1.7 eV on Mn)", "program": "dft", "known_error": "On oxides and halides with a U in our tests, it missed measured formation enthalpies by 0.03 eV per atom and volumes by 1% on average. Its competing phases and elements may have used any of our builds. Put on one zero, their energies agreed within 0.13 meV per atom in nine of ten, but about one magnetic run in fifty ended in another state."}, "notes": ["A learned potential took the relaxation's first steps, and DFT finished it. No distortion of lower symmetry was looked for, except any that an order of spins or orbitals brings, so the crystal may be unstable against one.", "The hull is built from a list of measured and predicted phases of these elements, in the same method. Most of those were relaxed by a learned potential and then loosely by DFT, which in a few left the potential's cell as it was.", "The energies of the metals with a U, and of O₂, F₂ and Cl₂, each have a shift that is fitted to measured formation enthalpies.", "The formation energy is relative to Mn's fitted energy and O₂'s fitted energy.", "In our tests on oxides, the gap in r²SCAN with a U missed measured ones by 0.5 eV on average, and was about as often too wide as too narrow.", "r²SCAN+U can choose the wrong magnetic order, or give one to a crystal that really has none."], "values": {"formation_energy_eV_per_atom": -1.836, "energy_above_hull_meV_per_atom": 0, "band_gap_eV": 0.72, "gap_is_direct": true, "least_direct_gap_eV": 0.72, "density_g_per_cm3": 5.21, "volume_Å3_per_atom": 9.24, "magnetic_order": "antiferromagnetic", "kind_of_order_is_decided_in_this_method": true, "net_moment_μB_per_formula_unit": 0.0, "dimensions_of_bonding": 3, "is_polar": false, "nearest_neighbours_Å": {"Mn–O": 1.88}, "neighbours": {"Mn": "6 O (4 at 1.88 and 2 at 1.89 Å) [MnO₆ octahedron, angles 80 to 100°]", "O": "3 Mn (2 at 1.88 and 1 at 1.89 Å)"}, "shortest_distances_of_other_pairs_Å": {"Mn–Mn": 2.88}, "lowest_mixture_of_other_formulas": [{"formula": "Mn7O13", "space_group": "P-1", "share_of_atoms": 0.952, "formation_energy_eV_per_atom": -1.853, "structure_is_by_analogy": true}, {"formula": "O2", "share_of_atoms": 0.048}], "energy_above_that_mixture_meV_per_atom": -71}, "measured": ["Measured at an unlisted temperature: a = 4.396 Å and c = 2.871 Å (Ohama and Hamaguchi, Journal of the Physical Society of Japan, 1971; COD 1514234). The relaxed volume is 0.1% smaller. In the measured cell, the relaxed fractional coordinates put every atom within 0.02 Å of its measured place.", "The measured enthalpy of formation is −1.801 eV per atom, at 298 K, from a solid-state cell's emf, taken here to be of the form with space group P4_2/mnm (Jacob et al., High Temperature Materials and Processes, 2011).", "The measured magnetic order is antiferromagnetic, in a screw-type helix, at low temperature (quoted by Mahajan et al., arXiv:2106.00520, 2021).", "The measured ordered moment of its Mn atoms is 2.34 μB (quoted by Okabe et al., arXiv:2401.02109, 2024).", "The measured Néel temperature is 92.7 K, by muon spin rotation, on a polycrystal (Okabe et al., arXiv:2401.02109, 2024).", "The measured heat capacity is 18.26 J/(K·mol of atoms), at 298 K, by adiabatic calorimetry (assessed by Jacob et al., High Temperature Materials and Processes, 2011).", "The measured standard entropy is 17.58 J/(K·mol of atoms), at 298.15 K, by adiabatic calorimetry (Robie and Hemingway, Journal of Chemical Thermodynamics, 1985).", "A measured enthalpy of formation is usually for about 298 K, and from the elements in their standard states. It includes zero-point motion and the heat that the compound and its elements take up from 0 K, which a calculated formation energy leaves out.", "A real order can be non-collinear, or repeat over a longer distance than any of the few arrangements that are calculated.", "An ordered moment that is measured by neutrons includes the orbital part, and in an antiferromagnet is lowered by zero-point fluctuations of the spins, while a calculated one is the spin within a sphere.", "Measured: band gap 0.25 eV (pyrolusite).", "Measured: band gap 0.26 eV (powder).", "Measured: band gap 0.26 eV (β).", "Measured: density 5.026 g/cm³ (rutile).", "Measured: density 5 g/cm³ (pyrolusite (beta, rutile type), approximate value).", "Measured: density 5 g/cm³ (pyrolusite, specific gravity).", "Measured: formation enthalpy -124.2 kcal/mol (pyrolusite, 298 K).", "Measured: formation enthalpy -520 kJ/mol (β, 298.15 K).", "Measured: formation enthalpy -520.9 kJ/mol (pyrolusite, 298 K).", "Measured: volume 9.24 Å³/atom (diffraction).", "Measured: volume 9.26 Å³/atom (diffraction).", "Measured: volume 9.30 Å³/atom (diffraction)."], "structure": {"cell": {"a": 4.387, "c": 2.879}, "sites": [["Mn", "2a", 0, 0, 0], ["O", "4f", 0.3052, 0.3052, 0]], "relaxed_in": "r²SCAN+U (U = 1.7 eV on Mn)", "before_relaxation": {"source": "a calculated one from the Materials Project", "space_group": "Pnnm", "cell": {"a": 4.331, "b": 4.462, "c": 2.862}, "sites": [["Mn", "2a", 0, 0, 0], ["O", "4g", 0.286, 0.323, 0]]}}, "notes_on_the_results": {"notes": ["The crystal's relaxation began in space group Pnnm with 6 atoms in the primitive cell, and ended within 0.03 Å of the higher symmetry of space group P4_2/mnm.", "Through its 6 O, Mn shares edges with 2 Mn, and corners with 8 Mn (Mn–O–Mn 130°).", "Another structure of this formula, one from the Materials Project in space group Pnnm, is level with the crystal, and has nearly the same volume.", "The relaxed crystal is itself among the listed phases, one from the Materials Project, and the Materials Project or the COD lists a sample in its space group.", "Occupations of the d shells' natural orbitals, out of 1 for each spin, with U = 1.7 eV on Mn: Mn, majority 0.99 × 3, 0.46 × 2 and minority 0.33, 0.32, 0.17, 0.15, 0.09.", "The band gap is direct, at Γ."]}, "run_times": {"relaxation_and_ground_state": ["r²SCAN+U single point, 26 runs: from 7 s (6 atoms, 320 k-points, light settings) to 16 s (12 atoms, 160 k-points, spin-polarised, light settings) on 4 vCPUs (AMD EPYC), summing to 5.0 min.", "r²SCAN+U single point, 8 runs (spin-polarised): from 6 s (12 atoms, 216 k-points, light settings) to 25 s (24 atoms, 224 k-points) on 16 vCPUs (AMD EPYC), summing to 89 s.", "r²SCAN+U search for the lowest filling of the orbitals (6 atoms, 54 k-points, spin-polarised, light settings): 8 s on 4 vCPUs (AMD EPYC).", "r²SCAN+U relaxation (6 atoms, 320 k-points, spin-polarised, 8 steps): 21 s on 4 vCPUs (AMD EPYC).", "r²SCAN+U relaxation, 6 runs (spin-polarised): from 10 s (6 atoms, 648 k-points, 4 steps) to 19 s (6 atoms, 896 k-points, 5 steps) on 16 vCPUs (AMD EPYC), summing to 76 s.", "r²SCAN+U single point with band energies, 2 runs (6 atoms, 896 k-points, spin-polarised): 10 s (bands at 20 k-points) and 15 s (bands at 569 k-points) on 16 vCPUs (AMD EPYC).", "Together these used 73 vCPU-minutes."]}}